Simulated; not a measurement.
{"formula": "CsRbCdSn", "space_group": "P2_1/m", "property": "orbital make-up of the electronic states", "method": {"name": "r²SCAN, with Löwdin's projections of the states", "program": "our DFT code", "known_error": "In our tests on 61 crystals, our DFT code and VASP agreed within 0.05 eV on a centre and 1 point on a share nine times in ten, but another choice of orbitals often changes a share by 10 to 60% of itself, and typically moves a centre by 0.1 eV, or by 0.3 for an early metal's d and 0.7 for a metal's p."}, "notes": ["Our DFT code projects the states on free atoms' orbitals, made orthogonal by Löwdin's method, and our own script averages over energy, so counts and shares are approximate.", "A shell's centre is the mean energy of the middle 80% of its filled states, over all its element's atoms, and its marks are the means around their 10% and 90% points. Its count includes its share of the bonds, so a formally empty shell has one too.", "In our tests against measurement (in arXiv:1505.05245 and arXiv:2007.11150), r²SCAN put the d states of Zn and Cd 1.6 to 3.2 eV too high.", "Energies are from the valence-band top, and states are counted down to −17 eV. A shell may have gaps between its marks, so its centre is a mean and needn't be a level. Weight in a distant band can pull a mark far out, and the centre too.", "The shares of the highest filled and the lowest empty state are means over any states that are degenerate with them. Those within 0.3 eV can differ, since a flatter band nearby can outweigh that state.", "The empty d shell of Cs isn't projected on, so the other atoms' shares take in part of that weight.", "These states are calculated without spin–orbit coupling, which would split Cs 5p, Rb 4p and Sn 5p."], "caution": "Some of these results are doubtful; see the notes after them.", "values": {"filled_shells": {"Cs 5p": {"electrons_per_atom": 6.0, "centre_eV": -10.14, "lower_mark_eV": -10.3, "upper_mark_eV": -10.0}, "Rb 4p": {"electrons_per_atom": 6.0, "centre_eV": -12.6, "lower_mark_eV": -12.7, "upper_mark_eV": -12.5}, "Cd 4d": {"electrons_per_atom": 10.0, "centre_eV": -8.81, "lower_mark_eV": -9.1, "upper_mark_eV": -8.6}, "Sn 5s": {"electrons_per_atom": 1.7, "centre_eV": -6.23, "lower_mark_eV": -7.8, "upper_mark_eV": -3.2}, "Sn 5p": {"electrons_per_atom": 3.9, "centre_eV": -0.92, "lower_mark_eV": -3.1, "upper_mark_eV": -0.2}}, "shares_within_0.3_eV_of_the_valence_band_top_percent": {"Sn 5p": 80, "Cd 4d": 1, "the rest": 19}, "shares_within_0.3_eV_of_the_conduction_band_bottom_percent": {"Sn 5p": 18, "Sn 5s": 1, "the rest": 81}, "shares_of_the_highest_filled_state_percent": {"Sn 5p": 86, "Cd 4d": 1, "the rest": 13}, "shares_of_the_lowest_empty_state_percent": {"Sn 5p": 18, "the rest": 82}}, "structure": {"cell": {"a": 7.102, "b": 6.832, "c": 7.635, "beta": 106.88}, "sites": [["Cs", "2e", 0.4587, 0.25, 0.82], ["Rb", "2e", 0.8057, 0.25, 0.4934], ["Cd", "2a", 0, 0, 0], ["Sn", "2e", 0.2301, 0.25, 0.2619]], "relaxed_in": "r²SCAN", "starting_structure": "a calculated one from the Open Quantum Materials Database"}, "ground_state": {"method": "r²SCAN", "program": "our DFT code", "energy_above_hull_meV_per_atom": 0, "magnetic_order": "none"}, "notes_on_the_results": {"notes": ["The highest energy at which Cs 5p holds most of the states is −9.96 eV, and the next band begins 0.50 eV above that. The highest energy at which Rb 4p holds most of the states is −12.51 eV, and the next band begins 2.15 eV above that.", "The rest of the states lies in shells that aren't named, such as most elements' outer s, or in no orbital, as between the atoms. At the conduction-band bottom it is so large that the named shells are a poor description. Most metals' empty p shells aren't projected on, so their neighbours' counts and shares take in part of that weight.", "The remaining notes are on the crystal's structure and ground state.", "In r²SCAN, a gap as narrow as this crystal's is often half the real one, or less."]}, "run_times": {"this_property": ["Our DFT code, r²SCAN single point with density of states (8 atoms, 100 k-points, 8×8×8 k-mesh for the density of states): 53 s on 16 vCPUs (Intel Xeon)."]}}